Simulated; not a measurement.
{"formula": "C13H9Cu2IN4", "space_group": "P2_1/m", "property": "relaxed structure and formation energy", "method": {"name": "r²SCAN+rVV10", "program": "dft", "known_error": "On molecular and organic crystals with hydrogen in our tests, none with a Hubbard U, it put 14 formation energies 0.1 eV per atom below their measured enthalpies, and made volumes 5% too small, on average. Its competing phases and elements may have used any of our builds. Put on one zero, their energies agreed within 0.13 meV per atom in nine of ten, but about one magnetic run in fifty ended in another state."}, "notes": ["The values with spin–orbit coupling rest on a further run, with no atom moved. All the others leave it out.", "The hull is built from a list of measured and predicted phases of these elements, in the same method. Most of those were relaxed by a learned potential and then loosely by DFT, which in a few left the potential's cell as it was.", "In our tests the cohesive energies of 22 transition metals missed by 0.4 eV per atom on average, and a compound carries its elements' errors in proportion.", "The formation energy leaves out zero-point energy, which matters with so much hydrogen.", "An organic compound can lie far above the hull and still keep, since its bonds change only over high barriers.", "The groups are judged by their atoms' distances, and leave out bonds to metals.", "A label such as C1 counts that element's sites, in the structure's order.", "The formation energy is relative to fcc Cu, graphite, N₂ molecules, H₂ molecules and solid I₂.", "Our list of phases has no other structure of this formula, so none was compared.", "r²SCAN binds monovalent Cu in halides too weakly against divalent Cu and the metal, by 0.3 to 0.5 eV for each Cu atom in our tests against measurement. So it makes the real CuCl, CuBr and CuI unstable, and halides with less Cu too stable.", "r²SCAN+rVV10 puts Cu's and Ag's filled d levels too high, so such a compound's gap is typically 0.6 to 1.1 eV too narrow, and can close."], "values": {"formation_energy_eV_per_atom": 0.037, "energy_above_hull_meV_per_atom": 230, "cohesive_energy_eV_per_atom": 5.14, "band_gap_eV": 1.41, "gap_is_direct": false, "least_direct_gap_eV": 1.42, "density_g_per_cm3": 2.56, "volume_Å3_per_atom": 10.63, "magnetic_order": "none", "formation_energy_with_spin_orbit_eV_per_atom": 0.038, "band_gap_with_spin_orbit_eV": 1.38, "least_direct_gap_with_spin_orbit_eV": 1.39, "covalent_groups_of_non_metals_per_formula_unit": {"C13H9N4": 1}, "dimensions_of_bonding": 1, "is_polar": false, "nearest_neighbours_Å": {"C–H": 1.08, "C–N": 1.34, "N–N": 1.36, "C–C": 1.39, "Cu–N": 1.89, "Cu–I": 2.74}, "neighbours": {"Cu": "2 N at 1.89 and 1.91 Å (156° apart) and 1 I at 2.74 Å [CuN₂I, flat, with angles of 102 and 156°; 1 more N at 2.79 Å]", "C1, C3 and C5": "1 H at 1.08 to 1.09 Å and 2 C at 1.39 to 1.40 Å (C–C–C 105 to 120°)", "C2 and C7": "1 H at 1.08 Å, 1 N at 1.34 to 1.35 Å and 1 C at 1.39 Å (N–C–C 122 to 124°)", "C4": "1 N at 1.36 Å and 2 C at 1.39 and 1.45 Å", "C6": "3 C (1 at 1.39, 1 at 1.40 and 1 at 1.45 Å)", "N1": "1 N at 1.36 Å, 1 C at 1.36 Å (N–N–C 108°) and 1 Cu at 1.89 Å", "N2": "2 C at 1.34 and 1.35 Å (118° apart) and 1 Cu at 1.91 Å", "H1, H2, H3, H4 and H5": "1 C at 1.08 to 1.09 Å", "I": "2 Cu at 2.74 Å (68° apart)"}, "shortest_distances_of_other_pairs_Å": {"Cu–C": 2.85, "Cu–Cu": 3.08}, "lowest_mixture_of_other_formulas": [{"formula": "C", "share_of_atoms": 0.414}, {"formula": "NH4I", "space_group": "P4/nmm", "share_of_atoms": 0.207, "formation_energy_eV_per_atom": -0.499, "structure_is_from": "the Materials Project"}, {"formula": "C3H6N6", "space_group": "P2_1/c", "share_of_atoms": 0.172, "formation_energy_eV_per_atom": -0.23}, {"formula": "NH3", "space_group": "P2_13", "share_of_atoms": 0.138, "formation_energy_eV_per_atom": -0.365, "structure_is_from": "the Materials Project"}, {"formula": "Cu", "share_of_atoms": 0.069}], "energy_above_that_mixture_meV_per_atom": 230}, "structure": {"cell": {"a": 5.416, "b": 15.337, "c": 7.422, "beta": 89.76}, "sites": [["Cu", "4f", 0.0501, 0.1496, 0.1096], ["C", "2e", 0.5088, 0.25, 0.7839], ["C", "4f", 0.2456, 0.5215, 0.1512], ["C", "4f", 0.3299, 0.5255, 0.6835], ["C", "4f", 0.3622, 0.678, 0.1525], ["C", "4f", 0.3681, 0.0619, 0.7211], ["C", "4f", 0.413, 0.5871, 0.193], ["C", "4f", 0.4943, 0.0867, 0.2675], ["N", "4f", 0.17, 0.7058, 0.0502], ["N", "4f", 0.2837, 0.0636, 0.1847], ["H", "2e", 0.3524, 0.25, 0.6946], ["H", "4f", 0.0715, 0.5388, 0.089], ["H", "4f", 0.1659, 0.5477, 0.6139], ["H", "4f", 0.2324, 0.1105, 0.6826], ["H", "4f", 0.4812, 0.6554, 0.7037], ["I", "2e", 0.0045, 0.25, 0.4127]], "relaxed_in": "r²SCAN+rVV10", "before_relaxation": {"source": "a measured one from the Crystallography Open Database", "space_group": "P2_1/m", "cell": {"a": 5.532, "b": 15.434, "c": 7.701, "beta": 91.42}, "sites": [["Cu", "4f", 0.0455, 0.151, 0.1152], ["C", "2e", 0.5224, 0.25, 0.7771], ["C", "4f", 0.2454, 0.5218, 0.1524], ["C", "4f", 0.339, 0.5244, 0.683], ["C", "4f", 0.358, 0.6789, 0.1554], ["C", "4f", 0.3767, 0.0624, 0.7206], ["C", "4f", 0.409, 0.5869, 0.1944], ["C", "4f", 0.4901, 0.0849, 0.2678], ["N", "4f", 0.1756, 0.7054, 0.0478], ["N", "4f", 0.2815, 0.0626, 0.1856], ["H", "2e", 0.3886, 0.25, 0.7015], ["H", "4f", 0.1006, 0.5377, 0.0973], ["H", "4f", 0.1981, 0.5418, 0.6246], ["H", "4f", 0.2608, 0.1036, 0.6896], ["H", "4f", 0.4806, 0.6431, 0.7079], ["I", "2e", 0.0075, 0.25, 0.4104]]}}, "measured": ["Measured at an unlisted temperature: a = 5.532 Å, b = 15.434 Å, c = 7.701 Å and β = 91.42° (Inorganic Chemistry, 2011; COD 4326214). The relaxed volume is 6.2% smaller. In the measured cell, the relaxed fractional coordinates put every atom but H within 0.10 Å of its measured place, and every H within 0.22 Å. A measured place of H is often rough, above all where it was found with X-rays, which hardly see H and put it too near the atom that it is bonded to."], "notes_on_the_results": {"notes": ["DFT reaches this structure both by itself and after a learned potential has taken the relaxation's first steps. No distortion of lower symmetry was looked for, except any that an order of spins or orbitals brings, so the crystal may be unstable against one.", "Its volume ends 6% smaller than in the measured structure from which it began. The calculation leaves out thermal and zero-point expansion.", "Through its 2 N and 1 I, Cu shares a corner with 1 Cu (Cu–I–Cu 68°). That count leaves out C.", "The strongest bonds, judged by their lengths, form chains, and the shortest contact between those is H–H at 2.60 Å. Between atoms other than H it is Cu–C at 3.19 Å.", "No moments survive from a start with parallel spins.", "The band gap is indirect, from a point near k = (0.22, 0, −0.34) to the zone-boundary point k = (0, 0, 0.5). At their nearest, the two edges' k-points lie 0.29 Å⁻¹ apart. The least direct gap lies at the zone-boundary point k = (0, 0, 0.5). Here k is in the reciprocal axes of the conventional cell."]}, "run_times": {"relaxation_and_ground_state": ["The learned potential PET-MAD, first guess at the structure, which DFT may not use (58 atoms): 38 s on 4 vCPUs (AMD EPYC).", "r²SCAN+rVV10 single point, 3 runs (58 atoms): from 9 s (12 k-points) to 17 s (18 k-points, spin-polarised) on 16 vCPUs (AMD EPYC), summing to 38 s.", "r²SCAN+rVV10 relaxation, 5 runs (58 atoms): from 12 s (18 k-points, 2 steps) to 39 s (12 k-points, 13 steps) on 16 vCPUs (AMD EPYC), summing to 1.9 min.", "r²SCAN+rVV10 single point with band energies, 3 runs (58 atoms, 18 k-points): from 13 s (bands at 10 k-points) to 26 s (bands at 47 k-points) on 16 vCPUs (AMD EPYC), summing to 53 s.", "r²SCAN+rVV10+SOC single point with band energies (58 atoms, 12 k-points, bands at 13 k-points): 31 s on 16 vCPUs (AMD EPYC).", "Together these used 66 vCPU-minutes."]}}